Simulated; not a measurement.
{"material": "amorphous Sb₃₉Ge₅Se₅₆", "family": "selector and phase-change alloys", "design": {"base": "Se", "second": "Ge", "second_percent": 5, "third": "Sb", "third_percent": 39, "fourth": null, "fourth_percent": 0}, "nominal_atomic_percent": {"Ge": 5.0, "Sb": 39.0, "Se": 56.0}, "method": "One cell of this glass, which learned potentials quenched from the melt and DFT then relaxed. One cell's values scatter about the glass's. The melts were cooled under a load, which was chosen to bring six trial glasses near their measured densities. So fast a quench leaves more disorder than a real glass has, and the composition may really crystallise or unmix. VASP then calculated the cells in r²SCAN+rVV10 at one k-point, without spin. A cell counts as relaxed if no force is over 0.15 eV/Å. A learned potential proposes how the ions follow a strain or a field, and directions in which it slides are pinned. That can leave one cell's modulus a fifth too high. The moduli are Voigt's averages, an upper bound. Neighbours are counted within 0.4 Å of the sum of their covalent radii but not across four-membered rings, and their means are over the atoms. The mean bond length averages each kind of bond's median. The formation energy is from the elements' crystals and molecules, whose runs had their own cutoff and k-meshes, with no correction. The electrons' responses are plain r²SCAN's. The spectrum is of independent electrons on a finer mesh, with the empty bands raised by HSE06's shift. Tauc's line is fitted where α is 100,000 to 400,000 per cm. The index is at 1550 nm, from that spectrum alone. The index leaves out the defects' absorption, below the Tauc gap or under 0.25 eV in r²SCAN. A nearly gapless cell's index can be a fifth from the others'.", "check_against_measurements": {"summary": "Against measurements on chalcogenide films and glasses, this method's mean error, and its root-mean-square error in a change, were: density 3% low and 4% (32 cases, and 1 with no value); Young's modulus 14% low and 20% (32 cases); index 7% high and 11% (18 cases); dielectric constant κ 4% high and 24% (8 cases, and 2 with no value); Tauc gap 22% low and 29% (27 cases). Over amorphous materials of all sorts, they were 1% high and 2% for 50 bond lengths, and 1% high and 13% for 53 coordination numbers. Between like materials the Tauc gap did no better than predicting no change. There were too few cases to judge dielectric constant κ. No formation energy or thermal conductivity was compared.", "properties": {"density": {"bar": "met", "least_change_taken_as_resolved": "10%"}, "Young's modulus": {"bar": "missed, with an error in a change of 20%, against a bar of 13% and 44% for predicting no change", "least_change_taken_as_resolved": "22%"}, "refractive index": {"bar": "missed, with an error in a change of 11%, against a bar of 3.5% and 22% for predicting no change", "least_change_taken_as_resolved": "13%"}, "mean bond length": {"bar": "missed, with an error in a change of 2.7% among films, against a bar of 2% and 22% for predicting no change", "least_change_taken_as_resolved": "4%"}, "mean coordination number": {"bar": "missed, with an error in a change of 13% (15% among films), against a bar of 10% and 69% for predicting no change", "least_change_taken_as_resolved": "17%"}}, "failed": {"Tauc gap, between like materials": "an error in a change of 29%, against a bar of 9% and 24% for predicting no change"}}, "atoms_in_the_cell": {"Ge": 5, "Sb": 38, "Se": 55}, "density_g_per_cm3": 5.238, "youngs_modulus_gpa": 20.75, "mean_coordination": 2.694, "mean_bond_length_angstrom": 2.644, "formation_energy_ev_per_atom": -0.175, "bulk_modulus_gpa": 18.819, "shear_modulus_gpa": 7.882, "failures": [], "structure_from_the_learned_potential": {"cubic_cell_side_angstrom": 14.371, "positions_angstrom": {"Ge": [[5.734, 9.325, 3.666], [1.672, 8.429, 0.254], [4.038, 5.681, 0.624], [6.601, 1.754, 1.473], [7.895, 7.985, 10.189]], "Sb": [[7.751, 4.15, 7.551], [0.563, 1.268, 14.103], [9.32, 8.714, 3.191], [11.587, 12.267, 9.888], [1.642, 5.643, 8.048], [3.383, 2.889, 3.149], [12.055, 0.914, 11.682], [9.272, 6.355, 13.011], [5.207, 5.94, 10.646], [9.536, 12.433, 6.544], [13.073, 12.309, 6.353], [13.583, 8.838, 3.351], [6.644, 9.818, 0.27], [12.398, 4.5, 13.675], [7.26, 6.73, 6.39], [1.612, 12.032, 3.326], [10.727, 2.259, 5.558], [0.368, 11.927, 12.505], [0.454, 5.244, 2.085], [8.789, 13.102, 11.452], [7.921, 12.739, 2.674], [13.015, 14.114, 4.105], [7.289, 4.372, 1.541], [6.133, 12.035, 7.398], [5.018, 5.231, 3.119], [11.178, 1.503, 1.67], [13.164, 3.116, 8.524], [0.815, 14.023, 7.22], [2.484, 11.657, 7.227], [13.425, 8.936, 10.713], [5.029, 1.922, 5.328], [12.235, 8.674, 0.669], [4.426, 11.735, 11.0], [4.122, 13.6, 0.071], [4.206, 8.68, 7.603], [2.411, 3.182, 10.962], [5.716, 0.932, 11.2], [11.393, 7.42, 6.187]], "Se": [[2.899, 13.636, 12.082], [5.025, 10.933, 2.043], [7.684, 10.135, 4.785], [8.903, 10.99, 0.908], [13.817, 13.786, 10.254], [4.85, 3.014, 9.807], [10.132, 13.29, 4.017], [1.668, 4.505, 4.265], [12.758, 14.071, 13.871], [10.574, 3.488, 3.249], [5.676, 8.596, 10.781], [5.638, 0.411, 3.252], [10.414, 2.824, 13.863], [10.344, 4.252, 7.23], [6.787, 7.776, 2.079], [8.439, 8.549, 7.941], [2.053, 4.36, 0.172], [0.822, 10.595, 5.461], [1.355, 0.036, 4.63], [1.715, 7.656, 2.49], [1.429, 2.577, 8.642], [14.11, 7.473, 13.6], [7.926, 5.594, 10.366], [13.682, 2.976, 11.81], [4.777, 13.545, 9.126], [13.297, 2.65, 5.933], [4.262, 12.53, 5.56], [13.752, 2.45, 1.696], [3.928, 8.462, 4.952], [6.419, 12.406, 12.603], [1.585, 10.759, 0.331], [8.505, 11.542, 9.462], [5.911, 4.864, 13.704], [11.342, 5.705, 11.637], [12.324, 10.71, 12.291], [2.149, 5.765, 10.659], [10.714, 6.584, 1.001], [8.195, 1.15, 10.581], [1.677, 8.266, 7.983], [11.276, 9.719, 4.859], [4.933, 1.683, 14.052], [13.301, 6.574, 4.651], [2.028, 14.271, 1.424], [1.351, 10.19, 10.823], [13.443, 5.709, 8.517], [8.349, 0.242, 0.794], [7.497, 14.017, 6.54], [7.131, 3.443, 5.036], [13.526, 12.169, 2.441], [9.255, 8.796, 11.988], [11.178, 14.045, 7.754], [9.428, 6.477, 4.654], [3.74, 7.722, 13.712], [12.38, 10.107, 8.607], [4.86, 6.103, 7.983]]}}, "structure_relaxed_by_dft": {"cubic_cell_side_angstrom": 14.357, "positions_angstrom": {"Ge": [[5.797, 9.389, 3.591], [1.651, 8.414, 0.366], [4.091, 5.739, 0.74], [6.506, 1.732, 1.441], [7.89, 7.847, 9.909]], "Sb": [[7.729, 4.058, 7.374], [0.515, 1.347, 13.952], [9.291, 8.682, 3.175], [11.438, 12.443, 9.809], [1.665, 5.544, 8.053], [3.375, 2.856, 3.168], [11.486, 1.262, 11.982], [9.275, 6.492, 12.841], [5.248, 5.754, 10.456], [9.506, 12.41, 6.762], [12.991, 12.318, 6.521], [13.575, 8.893, 3.464], [6.678, 9.916, 0.072], [12.467, 4.657, 13.828], [7.325, 6.598, 6.066], [1.635, 12.106, 3.354], [10.79, 2.231, 5.606], [0.136, 11.954, 12.188], [0.471, 5.276, 2.288], [9.463, 13.594, 11.701], [8.05, 12.747, 2.57], [13.003, 14.104, 4.239], [7.262, 4.302, 1.725], [6.168, 11.84, 7.471], [4.996, 5.214, 3.244], [11.175, 1.452, 1.758], [13.13, 3.091, 8.83], [0.748, 13.988, 7.437], [2.47, 11.619, 7.318], [13.252, 8.761, 10.522], [5.104, 1.785, 5.278], [12.393, 8.847, 0.619], [4.281, 11.559, 11.236], [4.06, 13.611, 0.109], [4.242, 8.567, 7.559], [2.357, 3.302, 11.259], [5.896, 0.794, 11.125], [11.479, 7.594, 6.458]], "Se": [[2.862, 13.634, 12.114], [5.037, 10.92, 1.912], [7.697, 10.225, 4.747], [8.976, 10.979, 0.778], [13.756, 13.784, 10.181], [4.809, 2.778, 9.824], [10.094, 13.554, 3.891], [1.657, 4.376, 4.422], [12.707, 14.144, 13.741], [10.786, 3.531, 3.284], [5.694, 8.416, 10.645], [5.564, 0.305, 3.165], [10.385, 2.872, 13.89], [10.322, 4.212, 7.232], [6.814, 7.78, 2.143], [8.251, 8.502, 7.658], [2.08, 4.442, 0.334], [0.733, 10.687, 5.547], [1.319, 0.041, 4.742], [1.733, 7.636, 2.616], [1.372, 2.472, 9.01], [14.131, 7.398, 13.621], [8.008, 5.464, 10.111], [13.906, 3.323, 12.078], [4.753, 13.245, 9.245], [13.345, 2.582, 6.251], [4.151, 12.624, 5.653], [13.716, 2.464, 1.634], [3.978, 8.591, 4.902], [6.353, 12.083, 12.645], [1.212, 10.681, 0.414], [8.476, 11.564, 9.09], [5.962, 4.945, 13.825], [11.389, 5.631, 11.653], [12.12, 10.713, 12.029], [2.266, 5.863, 10.645], [10.571, 6.948, 0.823], [8.321, 1.147, 10.292], [1.684, 8.123, 7.706], [11.293, 9.728, 4.877], [4.861, 1.74, 14.018], [13.393, 6.695, 4.876], [1.934, 14.235, 1.404], [1.152, 10.143, 10.58], [13.471, 5.694, 8.637], [8.284, 0.319, 0.676], [7.371, 13.846, 6.413], [7.359, 3.093, 4.86], [13.488, 12.222, 2.53], [9.326, 8.802, 11.56], [11.07, 14.279, 7.747], [9.489, 6.436, 4.553], [3.739, 7.755, 13.795], [12.527, 9.54, 8.191], [4.84, 5.917, 7.824]]}}, "run_times": ["melt and quench on a learned NEP in LAMMPS, and an anneal on PET-MAD-S 1.6, 6 runs (98 to 102 atoms): 1,221 to 1,324 s each on 4 vCPUs (AMD EPYC).", "r²SCAN+rVV10 relaxation in VASP, 6 runs (98 to 102 atoms): 590 to 1,713 s each on 16 vCPUs (AMD EPYC, Intel Xeon).", "r²SCAN response to a field in VASP, with no result: 7,030 s on 16 vCPUs (AMD EPYC).", "r²SCAN+rVV10 elastic constants in VASP, 5 runs (98 to 102 atoms): 933 to 1,772 s each on 16 vCPUs (AMD EPYC).", "HSE06 levels in VASP, 3 runs (98 to 102 atoms): 206 to 250 s each on 16 vCPUs (AMD EPYC).", "r²SCAN optical spectrum in VASP, 3 runs (98 to 102 atoms): 346 to 691 s each on 16 vCPUs (AMD EPYC, Intel Xeon).", "r²SCAN response to a field in VASP, 2 runs (98 to 102 atoms): 1,951 to 4,708 s each on 16 vCPUs (AMD EPYC, Intel Xeon).", "r²SCAN+rVV10 force constants in VASP, 2 runs (98 to 102 atoms): 429 to 544 s each on 16 vCPUs (AMD EPYC, Intel Xeon)."]}